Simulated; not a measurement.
{"formula": "Co3S4", "space_group": "Fd-3m", "property": "the formation energy and the cohesive energy", "method": {"name": "the RPA on formation and cohesion, starting from the crystal as relaxed in r²SCAN", "program": "VASP 6.6.1", "as_run": ["VASP calculated the energy by the RPA, with exact exchange, on r²SCAN's orbitals, for the structure that r²SCAN relaxed, and moved no atom."], "by_quantity": ["formation energy: RPA; from ferromagnetic hcp Co", "cohesive energy: RPA"], "in_general": "Exact exchange plus correlation in the random-phase approximation (RPA), on r²SCAN's orbitals, for the relaxed crystal, its elements and most free atoms, without vibrations. It takes metals and magnets. In our tests it missed 41 measured formation enthalpies by 0.05 eV per atom on average, and r²SCAN by 0.07. Twelve light insulators' cohesive energies were 0.1 to 0.4 eV per atom below the measurements in Goldzak et al. (2022). VASP gives the exchange and correlation energies. In a second check, our DFT code repeats them for the crystal and most elements, but no free atom. Our own scripts combine and extrapolate runs with several cutoffs, k-meshes, boxes and frozen cores.", "caveats": ["In our tests on six magnetic compounds with O, S or F and no f element, VASP's RPA missed the measured formation enthalpies by 0.05 eV per atom on average (r²SCAN by 0.08), and bound NiO 0.12 too weakly.", "The error is judged from the changes with the k-mesh and from tests against a second program. The cohesive energy's error also has an allowance for the free atoms, which is largest, and partly a guess, for an open d shell. Both errors leave out the RPA's own error.", "The RPA's orbitals, r²SCAN's and not PBEsol's, were chosen here partly because they matched measured energies and volumes slightly better, in tests that may have included this crystal."]}, "notes": ["VASP calculated the energy by the RPA, with exact exchange, on r²SCAN's orbitals, for the structure that r²SCAN relaxed, and moved no atom.", "In our tests on six magnetic compounds with O, S or F and no f element, VASP's RPA missed the measured formation enthalpies by 0.05 eV per atom on average (r²SCAN by 0.08), and bound NiO 0.12 too weakly. Our DFT code's RPA bound NiO and MnO 0.03 and 0.09 more weakly than VASP's did, so a formation energy's error allows 0.03 eV for each μB.", "The error is judged from the changes with the k-mesh and from tests against a second program. The cohesive energy's error also has an allowance for the free atoms, which is largest, and partly a guess, for an open d shell. Both errors leave out the RPA's own error. The calculations went as far as 64 k-points for Co₃S₄, with reduced cutoffs on the finest mesh."], "values": {"formation_energy_by_the_RPA_in_eV_per_atom": "-0.47 (from ferromagnetic hcp Co)", "cohesive_energy_by_the_RPA_in_eV_per_atom": 3.85}, "structure": {"origin_choice": 2, "cell": {"a": 9.446}, "sites": [["Co", "8a", 0.125, 0.125, 0.125], ["Co", "16d", 0.5, 0.5, 0.5], ["S", "32e", 0.2618, 0.2618, 0.2618]], "relaxed_in": "r²SCAN", "starting_structure": "a measured one from the Crystallography Open Database"}, "notes_on_the_results": {"notes": ["Formation energy by the RPA: −0.47 ± 0.04 eV per atom, from ferromagnetic hcp Co (space group P6_3/mmc) and orthorhombic S₈ (space group Fddd), whose energies were found beforehand. r²SCAN makes the moments of metallic Co too large, so the magnetic part of its energy is the RPA's on PBEsol's orbitals, which in VASP raises the metal's energy by 0.09 eV for each Co atom. That form of S is over our size limit for this set-up of the RPA, so its energy is taken as that of rhombohedral S₆ (space group R-3), less the 40 meV per atom by which r²SCAN+rVV10 puts that above it. Solid Co and S are as r²SCAN+rVV10 relaxed them.", "r²SCAN itself gives a formation energy of −0.541 eV per atom, from ferromagnetic fcc Co (space group Fm-3m, lower in r²SCAN than its usual form). From the RPA's forms of the elements it would give about −0.55.", "Cohesive energy by the RPA: 3.85 ± 0.27 eV per atom, from free atoms, without zero-point motion. For comparison, it gives 4.2 ± 0.6 for ferromagnetic hcp Co and 2.73 for orthorhombic S₈, in eV per atom.", "r²SCAN itself gives a cohesive energy of 4.25 eV per atom. On the same structure as the RPA, exact exchange alone gives −1.1 eV per atom, so that without correlation the crystal wouldn't be bound.", "Co₃S₄ was run with spin, in the magnetic order that it was relaxed in, and r²SCAN's orbitals give it up to 2.0 μB on an atom."], "on_the_method": {"uncertainty_of_the_calculation": {"formation energy": "0.04 eV per atom", "cohesive energy": "0.27 eV per atom"}}}, "run_times": {"this_calculation": ["Choice of k-meshes: 1 s on 4 vCPUs (AMD EPYC).", "VASP, r²SCAN ground state, 2 runs (14 atoms, spin-polarised): 63 s (2×2×2 k-mesh) and 12 min (864 k-points) on 16 vCPUs.", "VASP, RPA@r²SCAN total energy with its ground state (14 atoms, 2×2×2 k-mesh, 460 eV cutoff, all bands, 307 eV response cutoff, spin-polarised): 3.2 h on 32 vCPUs (Intel Xeon).", "VASP, RPA@r²SCAN total energy at reduced cutoffs with its ground state, 3 runs (14 atoms, 380 eV cutoff, bands to 220 eV, 150 eV response cutoff, spin-polarised): from 11 min (2×2×2 k-mesh) to 4.8 h (4×4×4 k-mesh) on 32 vCPUs, summing to 6.0 h.", "Together these used 297 vCPU-hours."]}}